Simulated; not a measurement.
{"material": "amorphous SiO₂/largely crystalline HfO₂ with an oxide layer of 50% Gd and 50% P", "family": "dipole layers between amorphous silica and largely crystalline hafnia", "design": {"dopant": "P", "codopant": "Gd", "share": 50}, "added_cations_1e14_per_cm2": {"Gd": 3.63, "P": 3.63}, "method": "Learned potentials made this structure. NEP89 quenched the two films, and PET-MAD relaxed them, and then, with every mass set to 25 u, melted the middle of the stack at 5000 K, held it at 3200 K for 4.5 ps, cooled it to 1400 K in 9 ps and then to 100 K, and relaxed it. r²SCAN in VASP at 420 eV (PAW, Γ point, dipole correction) then relaxed it for up to 12 steps, towards 0.12 eV/Å. Atoms tagged 0 stayed where the potentials put them, and those tagged 2 moved as one body. A threshold shift is the vacuum step of a blank, which is the same stack with a layer of HfO₂, less this stack's. The learned potential is poor for open 4f shells, so it melted Y in place of Gd, and only the DFT relaxation tells the two apart. There Gd is trivalent, with its 4f electrons held in the core, so their levels are left out of the gap. In trials with P alone, no chain of bonds joined the silica to the hafnia in 3 of 16 cells. The shift of such a cell is that of two separate faces with the oxide between them, and not of a bonded gate stack. Our DFT code has no PAW file of Eu, Gd or Yb with 4f in the core, so VASP calculated these cells. The undoped ones are our DFT code's.", "check_against_measurements": "This method missed its check: for six elements, differences between mean shifts were 0.32 V off, where 0.25 was allowed and predicting no change gives 0.44. That supports a large change's direction, and not its size. The other quantities are unchecked. Measured with Gd alone, in other stacks: about −0.35 V from a cap of unknown dose, though +0.11 V without the gate's silicon overlayer (Caraveo-Frescas et al., Applied Physics Letters, 2012). No measured shift was compared for P.", "limits": "There is no silicon channel, gate metal or fixed charge, and the layer was put at the interface by hand. The potentials have no explicit long-range electrostatics. PET-MAD's energies favour large dipoles more than r²SCAN's do, so it probably exaggerates differences between layers. The slab's free faces can set its gap. The melt's height is fixed by an assumed volume for each oxide, which the added thickness mostly repeats.", "note": "This is one small glass. Its step scatters from glass to glass by 0.6 to 1.2 V, depending on the layer, so only the mean of many is a prediction. A state's shares are of its weight inside VASP's PAW spheres, and another division would give other shares.", "zero_of_the_shifts": "The blank only adds HfO₂ to HfO₂, which should shift nothing, yet its vacuum step lies 0.26 ± 0.05 V from that of the stack with no layer, for an unknown cause. So the zero of these shifts is unsure by about that much, and those from the blank were mostly more negative than the measured ones.", "threshold_shift_of_all_cells_V": {"mean": -0.364, "standard_error": 0.089, "cells": 127, "mean_from_the_stack_with_no_layer": -0.092}, "r2SCAN": {"vacuum_step_hafnia_less_silica_eV": -0.168, "slab_gap_eV": 3.533, "highest_filled_state_shares": {"O": 0.91, "Si": 0.0, "Hf": 0.09, "P": 0.0, "Gd": 0.0}, "lowest_empty_state_shares": {"O": 0.1, "Si": 0.04, "Hf": 0.0, "P": 0.01, "Gd": 0.84}, "threshold_shift_V": -1.657, "largest_force_left_eV_per_angstrom": 0.408, "dopants": {"Gd": {"effective_coordination_number": 4.76, "oxygen_bond_angstrom": 2.259, "share_of_its_oxygens_on_Si": 0.47, "share_of_its_oxygens_on_Hf": 0.35}, "P": {"effective_coordination_number": 3.95, "oxygen_bond_angstrom": 1.533, "share_of_its_oxygens_on_Si": 0.38, "share_of_its_oxygens_on_Hf": 0.38}}, "Si_O_Si_bridges": 41, "oxygens_on_one_Si": 14, "O_O_bonds": 0}, "structure_from_the_learned_potentials": {"cell_angstrom": [10.5, 10.5, 30.0], "elements": "O Si O O O O O O Si Si O O O Si O O O Si O O Si O O O Si Si O Si Si Si Si O O O O O O Si Si O Si O Si O O O O O Si Si O O O Si O O O Si O O Si O Si O O Si Si O O O O O Hf O O O Hf O O O O O O O O O Hf O Hf O O O O O O O Hf O O O O O Hf O Hf O O O Hf O Hf Hf Hf O O O Hf O Hf Hf O O O Hf Hf O Hf O Hf O O Hf O O O Hf O Hf Hf Hf O Hf O O O O O O P O O O O P O Gd Gd Gd O O O P Gd O O O P O", "tags": "110000110001111101010001101100011000100010010101110001001001010101101000212111222211222212122122111221111212222212121111211221222122111112122111111111111111111111111111", "positions_angstrom": [[9.614, 3.543, 12.198], [0.832, 1.08, 9.484], [7.84, 9.416, 5.88], [8.157, 5.403, 7.67], [1.144, 0.239, 6.127], [3.814, 4.537, 5.868], [6.722, 9.224, 10.579], [6.651, 1.101, 9.979], [5.002, 1.686, 6.402], [2.759, 5.348, 6.83], [5.724, 2.92, 5.657], [3.419, 1.029, 12.102], [4.375, 10.303, 9.875], [3.257, 10.245, 11.004], [7.272, 4.943, 11.958], [5.474, 7.116, 12.412], [7.448, 3.324, 9.178], [8.952, 4.97, 11.702], [1.737, 1.59, 8.249], [3.585, 8.816, 11.796], [8.158, 5.497, 6.042], [0.932, 2.723, 5.929], [3.029, 6.828, 6.249], [9.21, 4.993, 10.073], [8.086, 8.708, 11.265], [9.995, 9.21, 8.932], [9.5, 8.851, 10.458], [0.606, 3.01, 11.868], [6.322, 9.556, 6.446], [4.019, 7.942, 6.864], [8.679, 4.283, 8.72], [5.428, 5.817, 10.198], [1.849, 4.034, 12.173], [1.177, 5.092, 6.729], [6.14, 9.698, 8.064], [0.122, 8.522, 5.884], [5.842, 2.98, 13.559], [4.744, 5.787, 8.726], [5.435, 4.437, 6.111], [9.903, 0.354, 8.982], [1.293, 5.561, 16.651], [5.652, 0.36, 5.786], [0.051, 3.935, 6.507], [3.543, 2.515, 17.538], [9.838, 3.474, 7.902], [4.976, 3.104, 10.33], [8.956, 8.503, 7.92], [1.772, 0.01, 10.398], [2.303, 1.196, 13.351], [6.084, 2.475, 9.334], [4.578, 7.365, 8.301], [5.369, 8.294, 6.032], [9.338, 4.465, 5.553], [8.426, 10.331, 14.012], [8.583, 6.984, 5.642], [2.973, 9.179, 6.774], [0.577, 2.394, 10.368], [1.333, 9.26, 6.731], [5.412, 1.902, 7.948], [7.746, 7.137, 11.125], [9.041, 8.372, 6.298], [7.667, 1.273, 13.697], [1.845, 1.586, 6.629], [8.076, 9.305, 12.786], [5.596, 4.886, 7.673], [6.451, 6.24, 11.398], [5.978, 10.206, 9.573], [3.397, 1.702, 6.22], [2.93, 2.19, 14.406], [3.217, 5.222, 8.413], [0.969, 8.95, 8.287], [6.674, 5.241, 5.412], [6.434, 7.563, 24.161], [1.028, 10.127, 15.904], [10.39, 5.825, 24.535], [9.174, 4.054, 18.629], [9.58, 0.102, 17.13], [6.426, 3.223, 18.197], [2.332, 9.321, 24.582], [5.137, 9.312, 24.531], [2.651, 4.065, 22.758], [10.431, 4.076, 22.571], [4.439, 4.984, 18.926], [6.887, 2.357, 20.835], [2.333, 5.815, 24.576], [7.906, 0.566, 22.77], [6.432, 0.564, 24.158], [7.578, 9.317, 24.588], [10.058, 4.112, 20.403], [10.437, 0.568, 22.574], [10.04, 0.188, 19.081], [10.383, 2.328, 24.525], [2.656, 0.566, 22.767], [3.492, 8.481, 20.646], [5.187, 7.558, 22.573], [7.909, 7.57, 22.777], [4.224, 9.774, 19.2], [8.856, 7.281, 18.864], [8.338, 9.402, 20.936], [5.18, 4.062, 22.565], [2.326, 2.32, 24.576], [1.001, 9.323, 21.098], [7.836, 0.794, 20.138], [8.98, 5.814, 21.029], [0.87, 0.702, 20.451], [10.439, 7.582, 22.582], [1.212, 2.818, 20.075], [7.903, 4.072, 22.765], [3.771, 5.815, 23.048], [7.574, 2.317, 24.576], [9.021, 5.82, 23.061], [1.183, 4.069, 24.154], [1.602, 7.536, 20.823], [5.186, 0.559, 22.57], [3.953, 7.898, 18.153], [5.136, 5.808, 24.526], [4.695, 6.835, 19.748], [10.113, 1.995, 16.678], [2.67, 4.234, 19.697], [5.22, 1.618, 17.515], [5.132, 2.316, 24.524], [0.728, 8.134, 14.266], [6.078, 8.344, 19.736], [1.189, 7.57, 24.164], [1.183, 0.569, 24.159], [5.739, 0.606, 19.264], [3.772, 9.316, 23.053], [7.579, 5.814, 24.586], [9.016, 2.321, 23.051], [3.327, 5.922, 20.968], [10.388, 9.328, 24.545], [3.767, 2.316, 23.047], [3.972, 2.976, 20.656], [7.972, 1.107, 18.01], [2.604, 0.354, 19.527], [8.271, 2.996, 17.327], [10.357, 6.184, 17.194], [6.429, 4.065, 24.153], [7.718, 7.463, 20.506], [9.025, 9.321, 23.065], [2.657, 7.568, 22.77], [5.75, 3.829, 20.26], [9.359, 2.082, 20.884], [6.361, 5.826, 20.477], [3.102, 6.546, 12.758], [0.977, 4.58, 15.362], [0.889, 7.735, 18.87], [8.272, 10.081, 15.57], [10.127, 7.47, 18.052], [7.734, 3.271, 15.293], [0.892, 1.723, 12.816], [6.007, 1.545, 15.614], [2.228, 6.703, 16.049], [4.069, 7.71, 12.836], [2.058, 10.125, 13.726], [4.145, 3.296, 12.223], [1.776, 2.662, 16.375], [3.298, 8.567, 16.238], [4.239, 8.32, 14.201], [1.052, 5.463, 20.278], [9.876, 8.584, 17.074], [6.794, 2.31, 14.542], [1.115, 5.958, 13.596], [9.81, 6.05, 12.51], [10.085, 10.363, 13.829], [1.835, 4.511, 17.746], [0.765, 9.606, 14.471], [4.218, 10.319, 17.2]]}, "structure_after_r2SCAN": {"cell_angstrom": [10.5, 10.5, 30.0], "elements": "O Si O O O O O O Si Si O O O Si O O O Si O O Si O O O Si Si O Si Si Si Si O O O O O O Si Si O Si O Si O O O O O Si Si O O O Si O O O Si O O Si O Si O O Si Si O O O O O Hf O O O Hf O O O O O O O O O Hf O Hf O O O O O O O Hf O O O O O Hf O Hf O O O Hf O Hf Hf Hf O O O Hf O Hf Hf O O O Hf Hf O Hf O Hf O O Hf O O O Hf O Hf Hf Hf O Hf O O O O O O P O O O O P O Gd Gd Gd O O O P Gd O O O P O", "tags": "110000110001111101010001101100011000100010010101110001001001010101101000212111222211222212122122111221111212222212121111211221222122111112122111111111111111111111111111", "positions_angstrom": [[9.589, 3.453, 12.214], [0.844, 1.034, 9.472], [7.84, 9.416, 5.88], [8.157, 5.403, 7.67], [1.144, 0.239, 6.127], [3.814, 4.537, 5.868], [6.783, 9.179, 10.548], [6.661, 1.066, 9.967], [5.002, 1.686, 6.402], [2.759, 5.348, 6.83], [5.724, 2.92, 5.657], [3.366, 0.83, 12.029], [4.397, 10.192, 9.866], [3.23, 10.061, 10.936], [7.24, 4.853, 11.962], [5.468, 7.032, 12.348], [7.448, 3.324, 9.178], [8.918, 4.87, 11.701], [1.737, 1.59, 8.249], [3.516, 8.585, 11.658], [8.158, 5.497, 6.042], [0.932, 2.723, 5.929], [3.029, 6.828, 6.249], [9.232, 4.912, 10.087], [8.09, 8.484, 11.159], [9.995, 9.21, 8.932], [9.526, 8.747, 10.427], [0.542, 2.822, 11.895], [6.322, 9.556, 6.446], [4.019, 7.942, 6.864], [8.679, 4.283, 8.72], [5.365, 5.711, 10.193], [1.837, 3.774, 12.182], [1.177, 5.092, 6.729], [6.14, 9.698, 8.064], [0.122, 8.522, 5.884], [5.72, 2.451, 13.527], [4.744, 5.787, 8.726], [5.435, 4.437, 6.111], [9.903, 0.354, 8.982], [1.024, 4.715, 16.318], [5.652, 0.36, 5.786], [0.051, 3.935, 6.507], [3.152, 1.708, 17.557], [9.838, 3.474, 7.902], [4.984, 3.035, 10.338], [8.956, 8.503, 7.92], [1.763, -0.099, 10.311], [2.221, 0.919, 13.241], [6.098, 2.446, 9.337], [4.578, 7.365, 8.301], [5.369, 8.294, 6.032], [9.338, 4.465, 5.553], [8.288, 9.785, 13.986], [8.583, 6.984, 5.642], [2.973, 9.179, 6.774], [0.543, 2.31, 10.371], [1.333, 9.26, 6.731], [5.412, 1.902, 7.948], [7.676, 6.967, 10.85], [9.041, 8.372, 6.298], [7.455, 0.685, 13.688], [1.845, 1.586, 6.629], [8.031, 8.796, 12.733], [5.596, 4.886, 7.673], [6.419, 6.125, 11.348], [6.001, 10.162, 9.586], [3.397, 1.702, 6.22], [2.876, 1.737, 14.419], [3.217, 5.222, 8.413], [0.969, 8.95, 8.287], [6.674, 5.241, 5.412], [6.241, 6.585, 23.807], [1.022, 9.722, 15.726], [10.198, 4.846, 24.18], [9.003, 3.213, 18.376], [9.509, -0.708, 16.999], [6.22, 2.184, 18.129], [2.139, 8.342, 24.227], [4.944, 8.334, 24.176], [2.458, 3.087, 22.403], [10.238, 3.098, 22.217], [4.313, 3.982, 18.592], [6.54, 1.382, 20.793], [2.14, 4.837, 24.221], [7.714, -0.412, 22.416], [6.24, -0.415, 23.803], [7.386, 8.339, 24.233], [9.941, 3.136, 20.114], [10.245, -0.411, 22.22], [10.576, -0.729, 18.599], [10.19, 1.35, 24.171], [2.464, -0.413, 22.412], [3.36, 7.393, 20.234], [4.995, 6.579, 22.218], [7.716, 6.592, 22.422], [4.256, 8.718, 18.913], [8.693, 6.567, 18.467], [8.206, 8.428, 20.602], [4.987, 3.084, 22.21], [2.134, 1.341, 24.222], [0.932, 8.298, 20.788], [7.482, -0.128, 20.073], [8.835, 4.882, 20.663], [1.023, -0.309, 20.221], [10.246, 6.603, 22.227], [1.042, 1.834, 19.772], [7.71, 3.093, 22.41], [3.578, 4.836, 22.694], [7.381, 1.339, 24.222], [8.828, 4.842, 22.706], [0.99, 3.091, 23.8], [1.492, 6.51, 20.462], [4.993, -0.419, 22.215], [3.852, 6.952, 17.761], [4.943, 4.83, 24.172], [4.558, 5.815, 19.366], [9.769, 1.193, 16.408], [2.537, 3.198, 19.307], [4.844, 0.807, 17.426], [4.939, 1.337, 24.169], [0.823, 7.792, 14.112], [5.929, 7.369, 19.398], [0.996, 6.592, 23.81], [0.991, -0.409, 23.805], [5.657, -0.346, 18.97], [3.58, 8.338, 22.699], [7.386, 4.835, 24.231], [8.824, 1.342, 22.697], [3.233, 4.892, 20.618], [10.196, 8.35, 24.191], [3.574, 1.338, 22.692], [3.796, 1.988, 20.352], [8.055, 0.174, 18.094], [2.808, -0.597, 19.524], [8.056, 2.063, 17.245], [10.092, 5.356, 16.822], [6.236, 3.086, 23.798], [7.597, 6.499, 20.161], [8.832, 8.342, 22.711], [2.465, 6.59, 22.415], [5.562, 2.894, 20.097], [9.06, 1.184, 20.566], [6.225, 4.887, 20.144], [3.118, 6.213, 12.486], [0.715, 3.784, 15.022], [0.757, 6.737, 18.521], [8.098, 9.348, 15.479], [9.986, 6.65, 17.682], [7.5, 2.625, 15.317], [0.79, 1.501, 12.794], [5.739, 0.917, 15.558], [1.929, 5.886, 15.673], [3.976, 7.446, 12.681], [1.893, 9.836, 13.444], [4.114, 3.133, 12.235], [1.426, 1.846, 16.185], [2.89, 7.847, 16.064], [3.98, 7.988, 14.076], [0.936, 4.459, 19.971], [9.944, 7.787, 16.693], [6.574, 1.699, 14.533], [1.091, 5.561, 13.507], [9.737, 5.99, 12.47], [9.955, 9.97, 13.779], [1.61, 3.734, 17.436], [0.713, 9.261, 14.287], [3.997, 9.503, 17.02]]}, "run_times": ["melt and quench of 2 cells with the learned potential PET-MAD, 64 runs (168 atoms): 2,026 to 5,715 s each on 4 vCPUs (AMD EPYC, Intel Xeon).", "r²SCAN relaxation in VASP, 127 runs (168 atoms): 1,042 to 12,945 s each on 16 vCPUs (AMD EPYC, Intel Xeon).", "HSE06 single point in VASP, 4 runs (168 atoms): 2,112 to 3,821 s each on 16 vCPUs (AMD EPYC)."]}